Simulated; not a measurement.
{"formula": "ThPb", "space_group": "I4_1/amd", "property": "electric field gradients and quadrupole couplings", "method": {"name": "r²SCAN", "program": "dft", "known_error": "In our tests on 74 crystals, 83 quadrupole couplings of various elements lay typically 10% from the measured ones, and within 25% four times in five, though small ones can be far off."}, "notes": ["The gradients are for atoms at rest. Vzz is the tensor's principal value of largest size. A coupling is the size of eQVzz/h, for the isotope's tabulated quadrupole moment Q (Stone, IAEA, INDC(NDS)-0833, 2021).", "Spin–orbit coupling is left out, which can move the gradients at and beside Th and Pb. In our tests it moved some heavy elements' by next to nothing, and Bi's in Bi₂Se₃ by over half.", "We haven't compared a gradient at Th and Pb with measurement, so the known error doesn't cover it.", "The remaining notes are on the crystal's structure and ground state.", "A real form can lie above another if it is made at high pressure or temperature. DFT can also misrank two forms, as r²SCAN puts rutile above anatase, and hcp Co above bcc."], "caution": "Some of these results are doubtful; see the notes after them.", "structure": {"origin_choice": 2, "cell": {"a": 4.682, "c": 11.233}, "sites": [["Th", "4a", 0, 0.75, 0.125], ["Pb", "4b", 0, 0.25, 0.375]], "relaxed_in": "r²SCAN", "starting_structure": "a calculated one from the Materials Project"}, "values": {"sites": {"Th": {"Vzz_1e21_V_per_m2": 16.4, "asymmetry": 0.0, "Vzz_axis": "along c", "isotope": "229Th", "quadrupole_coupling_size_MHz": 1237, "highest_NQR_line_MHz": 371}, "Pb": {"Vzz_1e21_V_per_m2": 43.7, "asymmetry": 0.0}}}, "ground_state": {"method": "r²SCAN", "program": "dft", "energy_above_hull_meV_per_atom": 131, "magnetic_order": "none"}, "notes_on_the_results": {"notes": ["At Pb, a coarser mesh of k-points may change the gradient by up to a quarter, or by 0.04 × 10²¹ V/m² where it is small.", "The remaining notes are on the crystal's structure and ground state.", "The crystal lies 131 meV per atom above another structure of this formula, one built by analogy with a form of ThGe, in space group Fm-3m."]}, "run_times": {"this_property": ["r²SCAN single point with electric field gradients (4 atoms, 9,000 k-points): 16 s on 16 vCPUs (AMD EPYC).", "r²SCAN single point with electric field gradients (4 atoms, 3,200 k-points): 26 s on 4 vCPUs (AMD EPYC).", "Together these used 6.0 vCPU-minutes."]}}